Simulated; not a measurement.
{"material": "amorphous B₀.₈Sc₀.₂O₁.₅ on Ge", "family": "amorphous insulators on silicon, germanium and other cubic channels", "design": {"channel": "Ge", "host": "B", "guest": "Sc", "share": 0.2, "nitrogen": 0}, "what": "one periodic stack of amorphous B₀.₈Sc₀.₂O₁.₅ and Ge(001), with two interfaces", "formula": "Sc12B48Ge88O106", "method": "A stack is periodic, with two abrupt interfaces on Ge(001), and has no native oxide, interlayer, hydrogen or fixed charge. The insulator has just enough extra anions to take the electrons of the faces' cut bonds. The insulator was melted and quenched between the faces by the learned potential PET-MAD, with every mass set to 25 u, under restraints that keep the channel whole, its back bonds free of anions, the anions apart and the film unpolarised. Then r²SCAN relaxed it for up to about eight steps at one k-point, with the channel's inner planes held, and lined up the two sides by the potentials at their atoms. The insulator's edges are medians over 6 cells of the glass alone, which PET-MAD quenched and r²SCAN relaxed. They are from PBE0 with 1/ε∞ of exact exchange, in one snapshot of PET-MAD's zero-point and 300 K vibrations. The channel's edges are HSE06's at r²SCAN's lattice, with the valence edge raised as spin–orbit coupling raises r²SCAN's. The code is our DFT code, but for the channel's lattice and spin–orbit shift and the glass's ε∞, which are VASP's.", "check_against_measurements": {"summary": "This method failed its check, against internal photoemission from one group on 12 channels and photoemission from seven groups on silicon. Between channels, a change in the insulator's conduction edge over the channel's valence edge was 0.68 eV off (root mean square), where 0.5 was allowed and predicting no change gives 0.70. A change of insulator was 0.69 eV off for electrons, against 0.64, and 0.87 for holes, against 0.92. Without silica, both were about twice as far off as predicting no change. Against internal photoemission, the conduction edges of insulators other than silica lay 0.5 eV too low on silicon, on average, and 0.5 eV too high on germanium. Barriers for holes were 0.7 eV too high on average, and Al₂O₃'s and HfO₂'s on silicon 0.9 to 2.3 eV too high. Nine of the alloy channels weren't compared, SiGe among them. The channel's gap, which the barrier for electrons subtracts, is unchecked, as are the density, the permittivity and the bonds.", "properties": {}}, "caveats": ["The potential feels no long-range field, and it sets where the ions near the interface end up, and so the interface's dipole. Melting eight pairs again in r²SCAN moved their mean barriers by up to 0.7 eV, and the standard errors leave that out.", "A stack has a gap if r²SCAN gives it over 0.3 eV at its one k-point. The others are averaged in, and the mean is unsound if they are the majority.", "By our own rule, a cell is partly crystallised if its cations' strongest Bragg peak is over half a perfect crystal's. Glassy ones have 0.15 to 0.4 of it, and some lie between.", "The hybrid's gaps of these glasses can miss those of real films by about 2 eV either way. Silica's is 9.9 eV against a measured 8.9 (Afanas'ev and Stesmans, 2000)."], "this_stack": {"electron_barrier_ev": 3.748, "hole_barrier_ev": 4.419, "r2scan_gap_at_one_k_point_ev": 0.892}, "mean_of_all_stacks": {"electron_barrier_ev": 4.499, "hole_barrier_ev": 3.667, "percent_with_a_gap": 80.0}, "partly_crystallised": false, "strongest_bragg_peak_of_the_cations": 0.157, "mean_atom_of_the_channel_faces": {"bonds_to_insulator_anions": 2.062, "bonds_to_insulator_cations": 0.062, "bonds_along_the_face": 0.0, "share_with_under_four_bonds": 0.0}, "largest_force_left_ev_angstrom": 0.181, "quench_ps": 14.4, "structure_from_learned_potential": {"lattice_angstrom": [[11.361, 0.0, 0.0], [0.0, 11.361, 0.0], [0.0, 0.0, 32.948]], "sites_fractional": [["Ge", 0.984, 0.9696, 0.4417], ["Ge", 0.2911, 0.2815, 0.4338], ["Ge", 0.9744, 0.4851, 0.4319], ["Ge", 0.2572, 0.7423, 0.4313], ["Ge", 0.5049, 0.0051, 0.4313], ["Ge", 0.7683, 0.2703, 0.4337], ["Ge", 0.4908, 0.488, 0.4206], ["Ge", 0.77, 0.7629, 0.4356], ["Ge", 0.1278, 0.3758, 0.3928], ["Ge", 0.3772, 0.1292, 0.3889], ["Ge", 0.1287, 0.8806, 0.3927], ["Ge", 0.3699, 0.6231, 0.3832], ["Ge", 0.6329, 0.3684, 0.3855], ["Ge", 0.8796, 0.1191, 0.3951], ["Ge", 0.6278, 0.8707, 0.3907], ["Ge", 0.8746, 0.6285, 0.3885], ["Ge", 0.0025, 0.2462, 0.349], ["Ge", 0.2494, 0.0031, 0.347], ["Ge", 0.0051, 0.7534, 0.3471], ["Ge", 0.2431, 0.4962, 0.3445], ["Ge", 0.502, 0.2482, 0.3444], ["Ge", 0.7518, 0.0009, 0.348], ["Ge", 0.502, 0.7511, 0.3454], ["Ge", 0.7517, 0.5028, 0.3449], ["Ge", 0.125, 0.125, 0.3017], ["Ge", 0.375, 0.375, 0.3017], ["Ge", 0.125, 0.625, 0.3017], ["Ge", 0.375, 0.875, 0.3017], ["Ge", 0.625, 0.125, 0.3017], ["Ge", 0.875, 0.375, 0.3017], ["Ge", 0.625, 0.625, 0.3017], ["Ge", 0.875, 0.875, 0.3017], ["Ge", 0.0, 0.0, 0.2586], ["Ge", 0.25, 0.25, 0.2586], ["Ge", 0.0, 0.5, 0.2586], ["Ge", 0.25, 0.75, 0.2586], ["Ge", 0.5, 0.0, 0.2586], ["Ge", 0.75, 0.25, 0.2586], ["Ge", 0.5, 0.5, 0.2586], ["Ge", 0.75, 0.75, 0.2586], ["Ge", 0.125, 0.375, 0.2155], ["Ge", 0.375, 0.125, 0.2155], ["Ge", 0.125, 0.875, 0.2155], ["Ge", 0.375, 0.625, 0.2155], ["Ge", 0.625, 0.375, 0.2155], ["Ge", 0.875, 0.125, 0.2155], ["Ge", 0.625, 0.875, 0.2155], ["Ge", 0.875, 0.625, 0.2155], ["Ge", 0.0, 0.25, 0.1724], ["Ge", 0.25, 0.0, 0.1724], ["Ge", 0.0, 0.75, 0.1724], ["Ge", 0.25, 0.5, 0.1724], ["Ge", 0.5, 0.25, 0.1724], ["Ge", 0.75, 0.0, 0.1724], ["Ge", 0.5, 0.75, 0.1724], ["Ge", 0.75, 0.5, 0.1724], ["Ge", 0.125, 0.125, 0.1293], ["Ge", 0.375, 0.375, 0.1293], ["Ge", 0.125, 0.625, 0.1293], ["Ge", 0.375, 0.875, 0.1293], ["Ge", 0.625, 0.125, 0.1293], ["Ge", 0.875, 0.375, 0.1293], ["Ge", 0.625, 0.625, 0.1293], ["Ge", 0.875, 0.875, 0.1293], ["Ge", 0.0027, 0.9972, 0.0854], ["Ge", 0.2543, 0.2465, 0.0859], ["Ge", 0.0011, 0.5038, 0.0866], ["Ge", 0.2538, 0.7469, 0.086], ["Ge", 0.5049, 0.9966, 0.0863], ["Ge", 0.7486, 0.2507, 0.0881], ["Ge", 0.5001, 0.5037, 0.0862], ["Ge", 0.7553, 0.7481, 0.0833], ["Ge", 0.131, 0.379, 0.0471], ["Ge", 0.3828, 0.1229, 0.0436], ["Ge", 0.1335, 0.877, 0.042], ["Ge", 0.3612, 0.6075, 0.0418], ["Ge", 0.6281, 0.3776, 0.0454], ["Ge", 0.8674, 0.1206, 0.0473], ["Ge", 0.6311, 0.8773, 0.0412], ["Ge", 0.8858, 0.6242, 0.0385], ["Ge", 0.9836, 0.2644, 0.0126], ["Ge", 0.2862, 0.9775, 0.9997], ["Ge", 0.0442, 0.7264, 0.9983], ["Ge", 0.2044, 0.4928, 0.9881], ["Ge", 0.5192, 0.2391, 0.003], ["Ge", 0.7296, 0.0317, 0.9989], ["Ge", 0.4872, 0.751, 0.0063], ["Ge", 0.777, 0.4669, 0.0011], ["O", 0.3953, 0.0234, 0.6332], ["O", 0.721, 0.6288, 0.5693], ["O", 0.5536, 0.8457, 0.5937], ["O", 0.4457, 0.8954, 0.7094], ["O", 0.4658, 0.4254, 0.9022], ["B", 0.8712, 0.7979, 0.8552], ["O", 0.9023, 0.4022, 0.8998], ["O", 0.0196, 0.0614, 0.8626], ["O", 0.9664, 0.983, 0.5538], ["O", 0.2907, 0.2062, 0.7635], ["Sc", 0.8831, 0.0512, 0.8093], ["O", 0.1814, 0.6471, 0.9995], ["O", 0.8732, 0.3772, 0.4469], ["Sc", 0.0029, 0.9176, 0.6532], ["B", 0.5536, 0.2999, 0.8297], ["O", 0.3813, 0.0214, 0.7628], ["O", 0.881, 0.8705, 0.6095], ["O", 0.5392, 0.1316, 0.5945], ["O", 0.2222, 0.7743, 0.9197], ["B", 0.5885, 0.1724, 0.7264], ["O", 0.313, 0.3331, 0.6204], ["B", 0.8763, 0.9173, 0.5691], ["O", 0.2216, 0.1208, 0.8466], ["O", 0.6186, 0.1333, 0.9828], ["B", 0.6456, 0.9861, 0.7734], ["B", 0.1376, 0.2867, 0.6797], ["O", 0.2565, 0.9143, 0.8593], ["O", 0.7214, 0.698, 0.4816], ["O", 0.2086, 0.3848, 0.6796], ["B", 0.4153, 0.8398, 0.4921], ["B", 0.1168, 0.7154, 0.9193], ["B", 0.233, 0.7497, 0.6354], ["O", 0.1375, 0.2216, 0.7145], ["B", 0.0627, 0.2292, 0.937], ["Sc", 0.5683, 0.417, 0.6865], ["O", 0.3467, 0.5507, 0.8581], ["Sc", 0.7875, 0.1088, 0.6957], ["O", 0.0278, 0.9592, 0.7804], ["O", 0.2097, 0.4043, 0.5051], ["O", 0.4973, 0.4301, 0.7424], ["O", 0.4537, 0.6796, 0.6688], ["B", 0.858, 0.7667, 0.7306], ["O", 0.9274, 0.7743, 0.7631], ["B", 0.4483, 0.5214, 0.8776], ["Sc", 0.4726, 0.8466, 0.6532], ["B", 0.4523, 0.433, 0.7792], ["B", 0.5791, 0.3825, 0.5945], ["O", 0.5768, 0.5945, 0.4464], ["B", 0.6363, 0.1595, 0.4883], ["O", 0.2603, 0.0199, 0.9497], ["O", 0.3262, 0.8074, 0.6179], ["O", 0.2492, 0.6429, 0.6539], ["B", 0.7185, 0.6519, 0.6899], ["O", 0.1312, 0.8137, 0.6336], ["B", 0.4938, 0.1281, 0.8649], ["O", 0.6774, 0.5486, 0.6807], ["O", 0.5982, 0.3059, 0.5618], ["O", 0.7773, 0.8906, 0.549], ["O", 0.7457, 0.274, 0.9105], ["O", 0.0536, 0.9623, 0.7088], ["O", 0.9405, 0.2047, 0.9248], ["O", 0.9956, 0.5707, 0.8106], ["O", 0.34, 0.465, 0.7893], ["B", 0.6698, 0.6346, 0.9536], ["O", 0.8591, 0.6807, 0.8529], ["O", 0.5996, 0.5542, 0.5158], ["O", 0.4789, 0.205, 0.8328], ["Sc", 0.884, 0.0343, 0.904], ["O", 0.79, 0.1198, 0.8625], ["Sc", 0.2395, 0.9591, 0.6006], ["B", 0.9957, 0.8388, 0.7922], ["Sc", 0.7289, 0.4435, 0.8793], ["O", 0.7482, 0.7189, 0.9393], ["O", 0.4176, 0.9807, 0.565], ["B", 0.4828, 0.8775, 0.5617], ["B", 0.2991, 0.4036, 0.6538], ["O", 0.3211, 0.475, 0.9508], ["O", 0.1401, 0.6554, 0.4507], ["O", 0.7362, 0.9719, 0.7983], ["O", 0.0709, 0.2532, 0.6477], ["B", 0.5322, 0.7182, 0.8799], ["O", 0.1367, 0.3384, 0.7738], ["B", 0.191, 0.2566, 0.7498], ["B", 0.6957, 0.194, 0.8767], ["O", 0.5917, 0.1296, 0.8882], ["O", 0.7199, 0.2451, 0.4844], ["O", 0.8482, 0.8581, 0.7013], ["B", 0.3803, 0.1348, 0.7511], ["B", 0.5766, 0.1894, 0.5601], ["B", 0.6338, 0.6145, 0.4826], ["O", 0.2439, 0.4702, 0.5722], ["Sc", 0.7219, 0.7833, 0.5911], ["O", 0.6087, 0.1052, 0.4519], ["O", 0.8083, 0.4958, 0.8311], ["O", 0.9228, 0.8703, 0.8289], ["O", 0.8066, 0.9968, 0.9551], ["B", 0.0648, 0.9796, 0.5293], ["O", 0.1043, 0.0526, 0.6292], ["B", 0.105, 0.5998, 0.4854], ["B", 0.2727, 0.4987, 0.8222], ["O", 0.8772, 0.8621, 0.455], ["B", 0.2563, 0.2952, 0.5137], ["O", 0.712, 0.5191, 0.952], ["O", 0.6284, 0.7899, 0.8853], ["B", 0.0906, 0.6447, 0.8077], ["B", 0.9998, 0.0029, 0.741], ["B", 0.2059, 0.4934, 0.5336], ["B", 0.3646, 0.6079, 0.6624], ["B", 0.8869, 0.583, 0.8289], ["Sc", 0.2537, 0.7293, 0.8582], ["B", 0.8659, 0.2948, 0.9134], ["O", 0.6633, 0.293, 0.8482], ["O", 0.6591, 0.2405, 0.703], ["O", 0.0827, 0.4796, 0.9556], ["O", 0.056, 0.002, 0.4874], ["O", 0.9057, 0.0832, 0.7447], ["O", 0.0615, 0.2427, 0.8313], ["B", 0.7424, 0.8648, 0.6789], ["Sc", 0.3462, 0.9031, 0.9177], ["B", 0.7306, 0.7866, 0.9063], ["O", 0.8244, 0.8523, 0.8899], ["B", 0.411, 0.4022, 0.9397], ["O", 0.1333, 0.2815, 0.9112], ["B", 0.2901, 0.0276, 0.8559], ["O", 0.5749, 0.3476, 0.6329], ["Sc", 0.0842, 0.4477, 0.8984], ["O", 0.5539, 0.9105, 0.7712], ["O", 0.4008, 0.3875, 0.4485], ["O", 0.4049, 0.0464, 0.8728], ["B", 0.1329, 0.3299, 0.8147], ["O", 0.4252, 0.7666, 0.8798], ["O", 0.9202, 0.1045, 0.6555], ["O", 0.695, 0.969, 0.6716], ["O", 0.2886, 0.27, 0.553], ["O", 0.8733, 0.3519, 0.9858], ["O", 0.562, 0.6622, 0.9676], ["O", 0.6935, 0.758, 0.6658], ["O", 0.3844, 0.4851, 0.6641], ["O", 0.4536, 0.3095, 0.9608], ["O", 0.5872, 0.1285, 0.5242], ["O", 0.4703, 0.1871, 0.7294], ["O", 0.1877, 0.4111, 0.8397], ["B", 0.4547, 0.0498, 0.5991], ["O", 0.5263, 0.4038, 0.8132], ["O", 0.3437, 0.757, 0.4755], ["O", 0.0817, 0.1973, 0.9763], ["B", 0.0311, 0.1386, 0.6436], ["O", 0.1708, 0.9627, 0.5462], ["O", 0.4696, 0.8095, 0.528], ["B", 0.282, 0.3582, 0.5818], ["O", 0.1653, 0.6002, 0.5218], ["O", 0.0057, 0.5337, 0.482], ["B", 0.4588, 0.9386, 0.7458], ["O", 0.0244, 0.7423, 0.9447], ["O", 0.401, 0.8634, 0.9794], ["O", 0.2053, 0.6068, 0.812], ["O", 0.5659, 0.4988, 0.5837], ["O", 0.4364, 0.9459, 0.4743], ["B", 0.6321, 0.5611, 0.5562], ["O", 0.549, 0.5958, 0.8767], ["O", 0.092, 0.765, 0.8064], ["O", 0.7905, 0.67, 0.7236], ["O", 0.6524, 0.0847, 0.7466], ["O", 0.2697, 0.2173, 0.4828], ["B", 0.1017, 0.1387, 0.8489], ["O", 0.1102, 0.6352, 0.8878]]}, "structure_after_r2scan": {"lattice_angstrom": [[11.361, 0.0, 0.0], [0.0, 11.361, 0.0], [0.0, 0.0, 32.948]], "sites_fractional": [["Ge", 0.9764, 0.9725, 0.4337], ["Ge", 0.287, 0.2788, 0.4323], ["Ge", 0.9702, 0.4804, 0.429], ["Ge", 0.2473, 0.7422, 0.4277], ["Ge", 0.5, 0.0051, 0.4271], ["Ge", 0.7641, 0.268, 0.4311], ["Ge", 0.4885, 0.4888, 0.4228], ["Ge", 0.7688, 0.7624, 0.4319], ["Ge", 0.1261, 0.3747, 0.3922], ["Ge", 0.3758, 0.1318, 0.387], ["Ge", 0.1255, 0.8811, 0.3895], ["Ge", 0.3697, 0.6219, 0.3838], ["Ge", 0.6295, 0.3726, 0.3858], ["Ge", 0.8718, 0.1202, 0.3918], ["Ge", 0.6241, 0.8688, 0.3895], ["Ge", 0.8735, 0.6263, 0.3869], ["Ge", 0.0009, 0.2462, 0.3476], ["Ge", 0.2496, 0.003, 0.3452], ["Ge", 0.0037, 0.7512, 0.3453], ["Ge", 0.2432, 0.4953, 0.344], ["Ge", 0.5024, 0.2509, 0.3435], ["Ge", 0.7479, 0.9985, 0.3461], ["Ge", 0.5, 0.7487, 0.3445], ["Ge", 0.7503, 0.5018, 0.3437], ["Ge", 0.125, 0.125, 0.3017], ["Ge", 0.375, 0.375, 0.3017], ["Ge", 0.125, 0.625, 0.3017], ["Ge", 0.375, 0.875, 0.3017], ["Ge", 0.625, 0.125, 0.3017], ["Ge", 0.875, 0.375, 0.3017], ["Ge", 0.625, 0.625, 0.3017], ["Ge", 0.875, 0.875, 0.3017], ["Ge", 0.0, 0.0, 0.2586], ["Ge", 0.25, 0.25, 0.2586], ["Ge", 0.0, 0.5, 0.2586], ["Ge", 0.25, 0.75, 0.2586], ["Ge", 0.5, 0.0, 0.2586], ["Ge", 0.75, 0.25, 0.2586], ["Ge", 0.5, 0.5, 0.2586], ["Ge", 0.75, 0.75, 0.2586], ["Ge", 0.125, 0.375, 0.2155], ["Ge", 0.375, 0.125, 0.2155], ["Ge", 0.125, 0.875, 0.2155], ["Ge", 0.375, 0.625, 0.2155], ["Ge", 0.625, 0.375, 0.2155], ["Ge", 0.875, 0.125, 0.2155], ["Ge", 0.625, 0.875, 0.2155], ["Ge", 0.875, 0.625, 0.2155], ["Ge", 0.0, 0.25, 0.1724], ["Ge", 0.25, 0.0, 0.1724], ["Ge", 0.0, 0.75, 0.1724], ["Ge", 0.25, 0.5, 0.1724], ["Ge", 0.5, 0.25, 0.1724], ["Ge", 0.75, 0.0, 0.1724], ["Ge", 0.5, 0.75, 0.1724], ["Ge", 0.75, 0.5, 0.1724], ["Ge", 0.125, 0.125, 0.1293], ["Ge", 0.375, 0.375, 0.1293], ["Ge", 0.125, 0.625, 0.1293], ["Ge", 0.375, 0.875, 0.1293], ["Ge", 0.625, 0.125, 0.1293], ["Ge", 0.875, 0.375, 0.1293], ["Ge", 0.625, 0.625, 0.1293], ["Ge", 0.875, 0.875, 0.1293], ["Ge", 0.9993, 0.0001, 0.0854], ["Ge", 0.2502, 0.2483, 0.0857], ["Ge", 0.999, 0.5036, 0.0863], ["Ge", 0.2519, 0.7461, 0.0858], ["Ge", 0.5019, 0.9989, 0.0861], ["Ge", 0.7466, 0.2515, 0.0874], ["Ge", 0.497, 0.5062, 0.0862], ["Ge", 0.7508, 0.7508, 0.0836], ["Ge", 0.1239, 0.3765, 0.0447], ["Ge", 0.376, 0.1225, 0.0426], ["Ge", 0.1265, 0.8751, 0.0424], ["Ge", 0.3549, 0.6038, 0.0411], ["Ge", 0.6201, 0.3764, 0.0444], ["Ge", 0.8624, 0.12, 0.045], ["Ge", 0.6238, 0.8769, 0.0401], ["Ge", 0.8771, 0.6237, 0.0388], ["Ge", 0.9721, 0.2672, 0.0097], ["Ge", 0.2757, 0.9751, 0.0002], ["Ge", 0.0327, 0.7257, 0.9993], ["Ge", 0.1974, 0.4937, 0.9876], ["Ge", 0.5124, 0.2374, 0.0017], ["Ge", 0.7213, 0.0301, 0.9977], ["Ge", 0.4755, 0.7521, 0.0068], ["Ge", 0.7663, 0.4698, 0.0003], ["O", 0.3545, 0.054, 0.627], ["O", 0.7307, 0.6783, 0.5691], ["O", 0.516, 0.8785, 0.5903], ["O", 0.4216, 0.9248, 0.7034], ["O", 0.4382, 0.4141, 0.8977], ["B", 0.833, 0.8018, 0.8473], ["O", 0.8725, 0.404, 0.8977], ["O", 0.9861, 0.0586, 0.8575], ["O", 0.922, 0.0214, 0.5337], ["O", 0.2303, 0.25, 0.7333], ["Sc", 0.8414, 0.0569, 0.8035], ["O", 0.1681, 0.6472, 0.9966], ["O", 0.8712, 0.3715, 0.4445], ["Sc", 0.9563, 0.9559, 0.6459], ["B", 0.5172, 0.2971, 0.8242], ["O", 0.3106, 0.0609, 0.743], ["O", 0.8488, 0.9248, 0.5963], ["O", 0.503, 0.1574, 0.5889], ["O", 0.1976, 0.7696, 0.9198], ["B", 0.5448, 0.2092, 0.7173], ["O", 0.2684, 0.338, 0.6206], ["B", 0.8366, 0.9658, 0.5555], ["O", 0.1905, 0.112, 0.8426], ["O", 0.6129, 0.1337, 0.9811], ["B", 0.5928, 0.0309, 0.7674], ["B", 0.0628, 0.3394, 0.6664], ["O", 0.2281, 0.9077, 0.8587], ["O", 0.725, 0.6973, 0.4784], ["O", 0.1378, 0.4345, 0.6656], ["B", 0.3904, 0.8512, 0.4878], ["B", 0.0896, 0.7148, 0.9195], ["B", 0.1837, 0.7828, 0.6297], ["O", 0.0436, 0.2881, 0.7033], ["B", 0.0315, 0.2294, 0.9314], ["Sc", 0.5139, 0.4458, 0.6772], ["O", 0.3127, 0.5437, 0.8564], ["Sc", 0.7518, 0.1477, 0.6927], ["O", 0.9841, 0.9653, 0.7721], ["O", 0.2009, 0.4016, 0.5021], ["O", 0.4504, 0.4547, 0.7351], ["O", 0.3971, 0.7053, 0.6642], ["B", 0.8193, 0.7799, 0.7208], ["O", 0.893, 0.7787, 0.7521], ["B", 0.416, 0.5126, 0.8749], ["Sc", 0.4289, 0.8687, 0.6476], ["B", 0.4125, 0.4392, 0.7726], ["B", 0.5997, 0.3949, 0.5896], ["O", 0.5603, 0.5896, 0.4552], ["B", 0.6228, 0.1623, 0.4849], ["O", 0.241, 0.0154, 0.9504], ["O", 0.2793, 0.8383, 0.6128], ["O", 0.195, 0.6728, 0.6464], ["B", 0.6623, 0.6836, 0.6826], ["O", 0.0841, 0.8494, 0.6286], ["B", 0.4606, 0.1269, 0.8619], ["O", 0.6129, 0.5849, 0.6722], ["O", 0.5981, 0.3163, 0.5572], ["O", 0.7304, 0.9414, 0.5391], ["O", 0.7143, 0.2767, 0.9061], ["O", 0.0148, 0.9993, 0.701], ["O", 0.9073, 0.2046, 0.9215], ["O", 0.9629, 0.5755, 0.8067], ["O", 0.3016, 0.4674, 0.7862], ["B", 0.6557, 0.6389, 0.9525], ["O", 0.8233, 0.6841, 0.8469], ["O", 0.6339, 0.5542, 0.521], ["O", 0.4429, 0.2025, 0.8295], ["Sc", 0.8529, 0.0356, 0.8997], ["O", 0.757, 0.124, 0.858], ["Sc", 0.1974, 0.9939, 0.596], ["B", 0.955, 0.8426, 0.7825], ["Sc", 0.6972, 0.4442, 0.8766], ["O", 0.7288, 0.7238, 0.9354], ["O", 0.3798, 0.0081, 0.5589], ["B", 0.4469, 0.9067, 0.5572], ["B", 0.2427, 0.43, 0.6464], ["O", 0.3161, 0.4711, 0.9514], ["O", 0.1284, 0.6539, 0.4452], ["O", 0.6864, 0.9987, 0.789], ["O", 0.0121, 0.2947, 0.6327], ["B", 0.5049, 0.7087, 0.878], ["O", 0.0862, 0.3553, 0.769], ["B", 0.1212, 0.2962, 0.7353], ["B", 0.6619, 0.1968, 0.8724], ["O", 0.56, 0.1302, 0.8844], ["O", 0.7085, 0.2455, 0.4811], ["O", 0.8155, 0.8726, 0.6919], ["B", 0.3213, 0.1733, 0.7306], ["B", 0.5533, 0.2067, 0.5549], ["B", 0.6406, 0.613, 0.4853], ["O", 0.2326, 0.4719, 0.5685], ["Sc", 0.69, 0.8339, 0.5827], ["O", 0.6063, 0.0966, 0.4501], ["O", 0.7783, 0.4944, 0.8284], ["O", 0.8728, 0.8721, 0.818], ["O", 0.7887, 0.9926, 0.9519], ["B", 0.0344, 0.0044, 0.5192], ["O", 0.0556, 0.0914, 0.6205], ["B", 0.0985, 0.5992, 0.4807], ["B", 0.2343, 0.5002, 0.819], ["O", 0.8763, 0.8627, 0.4499], ["B", 0.2436, 0.2919, 0.512], ["O", 0.6993, 0.524, 0.9513], ["O", 0.6033, 0.7777, 0.8807], ["B", 0.0559, 0.6527, 0.8037], ["B", 0.9595, 0.023, 0.7348], ["B", 0.1982, 0.4936, 0.5294], ["B", 0.3079, 0.6349, 0.6561], ["B", 0.8544, 0.584, 0.8249], ["Sc", 0.2289, 0.724, 0.8591], ["B", 0.835, 0.2959, 0.9101], ["O", 0.6259, 0.2956, 0.844], ["O", 0.6175, 0.2767, 0.6942], ["O", 0.0804, 0.4748, 0.9523], ["O", 0.0538, 0.0144, 0.4775], ["O", 0.8664, 0.104, 0.7408], ["O", 0.0342, 0.2336, 0.8229], ["B", 0.7042, 0.8947, 0.6744], ["Sc", 0.3219, 0.8987, 0.9181], ["B", 0.7057, 0.7848, 0.9014], ["O", 0.7928, 0.8561, 0.883], ["B", 0.3983, 0.3937, 0.9381], ["O", 0.0957, 0.2784, 0.9028], ["B", 0.2593, 0.0216, 0.8544], ["O", 0.5286, 0.3872, 0.6218], ["Sc", 0.0563, 0.4503, 0.8964], ["O", 0.4863, 0.9781, 0.7691], ["O", 0.3974, 0.3826, 0.4474], ["O", 0.3736, 0.0441, 0.871], ["B", 0.094, 0.3317, 0.8091], ["O", 0.3988, 0.7587, 0.8802], ["O", 0.8744, 0.1408, 0.6494], ["O", 0.6694, 0.0042, 0.669], ["O", 0.2658, 0.2669, 0.5526], ["O", 0.8618, 0.3563, 0.9835], ["O", 0.5485, 0.6657, 0.9669], ["O", 0.6408, 0.7955, 0.6614], ["O", 0.3285, 0.5116, 0.656], ["O", 0.4487, 0.3018, 0.9575], ["O", 0.5581, 0.1443, 0.5191], ["O", 0.4261, 0.219, 0.7159], ["O", 0.1491, 0.4116, 0.835], ["B", 0.4156, 0.078, 0.593], ["O", 0.4915, 0.3936, 0.8027], ["O", 0.3207, 0.7626, 0.4744], ["O", 0.0597, 0.2019, 0.9701], ["B", 0.9798, 0.1771, 0.6334], ["O", 0.1269, 0.9835, 0.5434], ["O", 0.4439, 0.8342, 0.5248], ["B", 0.2576, 0.3578, 0.5803], ["O", 0.163, 0.6007, 0.5163], ["O", 0.0, 0.5318, 0.479], ["B", 0.4056, 0.9842, 0.7371], ["O", 0.0006, 0.7402, 0.9461], ["O", 0.3869, 0.862, 0.9787], ["O", 0.1707, 0.6139, 0.811], ["O", 0.6814, 0.4846, 0.5866], ["O", 0.407, 0.95, 0.4652], ["B", 0.6853, 0.573, 0.5587], ["O", 0.5181, 0.5863, 0.873], ["O", 0.0511, 0.7708, 0.7979], ["O", 0.7406, 0.6915, 0.7149], ["O", 0.6094, 0.1288, 0.7407], ["O", 0.2629, 0.2143, 0.4816], ["B", 0.0709, 0.133, 0.8435], ["O", 0.0782, 0.6397, 0.8865]]}, "definitions": "The barrier for holes is the channel's valence edge less the insulator's, and that for electrons is the insulator's conduction edge less the channel's. By our own rule, the glass's valence edge passes over one filled level for every 20 anions, which in oxides usually puts it 0.2 to 0.7 eV under the highest, and with nitrogen can put it further. Its conduction edge passes over up to as many empty levels that are spread over fewer than ten atoms.", "run_times": ["r²SCAN and HSE06 on the channel's crystal in our DFT code (8 atoms): 44 s on 16 vCPUs (Intel Xeon).", "melt, quench and vibrations of the glass with PET-MAD, 6 runs (125 atoms): 2,431 to 2,560 s each on 4 vCPUs (AMD EPYC).", "r²SCAN relaxation of the glass in our DFT code, 6 runs (125 atoms): 290 to 943 s each on 16 vCPUs (AMD EPYC).", "levels of the glass in our DFT code, once with HSE06 and twice with dielectric-dependent PBE0, 6 runs (125 atoms): 259 to 428 s each on 16 vCPUs (AMD EPYC, Intel Xeon).", "melt and quench of the insulator on the channel with PET-MAD, 10 runs (254 atoms): 659 to 2,481 s each on 16 vCPUs (AMD EPYC, Intel Xeon).", "r²SCAN relaxation of the stack in our DFT code, 10 runs (254 atoms): 330 to 753 s each on 16 vCPUs (AMD EPYC, Intel Xeon)."]}